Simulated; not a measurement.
{"formula": "C8H16CuN6O7", "space_group": "P-1", "property": "magnetic ground state among collinear orders", "method": {"name": "r²SCAN+rVV10", "program": "dft", "known_error": "On insulators without a U in our tests, it told rightly whether a magnet has a net moment or is an antiferromagnet in 124 of 135, missed measured ordered moments by 0.4 μB on average, and gave an order to 9 of 22 that really have none. Its competing phases and elements may have used any of our builds. Put on one zero, their energies agreed within 0.13 meV per atom in nine of ten, but about one magnetic run in fifty ended in another state."}, "notes": ["The moments are spins alone, and a site's is that within a sphere whose radius is about 0.4 of its atom's shortest bond.", "A label such as O2 counts that element's sites, in the structure's order.", "r²SCAN binds monovalent Cu in oxides too weakly against divalent Cu and the metal, by about 0.1 eV for each Cu atom in our test against measurement. So it makes Cu₂O unstable against CuO and Cu, though the real one is stable.", "Without a U, the gap in r²SCAN+rVV10 of a compound with moments on an open d shell can be several times too narrow."], "caution": "Some of these results are doubtful; see the notes after them.", "values": {"magnetic_order": "antiferromagnetic", "kind_of_order_is_decided_in_this_method": false, "net_moment_μB_per_formula_unit": 0.0, "site_moments_μB": {"Cu": [0.68, -0.68], "O2": [0.06, -0.06], "O3": [0.06, -0.06], "N1": [0.05, -0.05], "N4": [0.05, -0.05]}, "list_of_orders": [{"order": "spins opposed in all of the Cu–Cu pairs at 4.48 Å, all at 5.43 Å, none at 7.48 Å and none at 8.17 Å", "energy_meV_per_magnetic_atom": -0.1}, {"order": "the ground state's order (spins opposed in all of the Cu–Cu pairs at 4.48 Å, all at 5.43 Å, all at 7.48 Å and all at 8.17 Å)", "energy_meV_per_magnetic_atom": -0.1}, {"order": "spins opposed in all of the Cu–Cu pairs at 4.48 Å, all at 5.43 Å, all at 7.48 Å and none at 8.17 Å", "energy_meV_per_magnetic_atom": -0.1}, {"order": "spins opposed in all of the Cu–Cu pairs at 4.48 Å, all at 5.43 Å, none at 7.48 Å and all at 8.17 Å", "energy_meV_per_magnetic_atom": -0.1}, {"order": "parallel spins", "energy_meV_per_magnetic_atom": 0}]}, "structure": {"cell": {"a": 8.96, "b": 8.96, "c": 10.092, "alpha": 62.18, "beta": 73.8, "gamma": 82.09}, "sites": [["Cu", "2i", 0.0803, 0.2317, 0.0693], ["C", "2i", 0.0499, 0.1472, 0.8468], ["C", "2i", 0.0537, 0.6804, 0.5483], ["C", "2i", 0.0933, 0.7442, 0.1258], ["C", "2i", 0.1361, 0.5837, 0.7613], ["C", "2i", 0.1621, 0.5722, 0.6224], ["C", "2i", 0.3862, 0.2279, 0.1329], ["C", "2i", 0.4639, 0.9639, 0.1983], ["C", "2i", 0.4854, 0.8777, 0.8393], ["O", "2i", 0.0626, 0.0889, 0.755], ["O", "2i", 0.1019, 0.7039, 0.0185], ["O", "2i", 0.1459, 0.1244, 0.928], ["O", "2i", 0.1885, 0.7047, 0.2053], ["O", "2i", 0.2597, 0.0189, 0.5243], ["O", "2i", 0.4592, 0.5267, 0.2173], ["O", "2i", 0.5009, 0.7754, 0.5488], ["N", "2i", 0.0188, 0.692, 0.7708], ["N", "2i", 0.03, 0.2515, 0.361], ["N", "2i", 0.2066, 0.4913, 0.8821], ["N", "2i", 0.2641, 0.1427, 0.1521], ["N", "2i", 0.3144, 0.9807, 0.1919], ["N", "2i", 0.4602, 0.1896, 0.7525], ["H", "2i", 0.0323, 0.7152, 0.4375], ["H", "2i", 0.1168, 0.1636, 0.383], ["H", "2i", 0.1992, 0.0119, 0.6236], ["H", "2i", 0.1963, 0.5513, 0.9489], ["H", "2i", 0.2489, 0.4971, 0.5817], ["H", "2i", 0.2438, 0.8895, 0.2089], ["H", "2i", 0.3208, 0.4653, 0.8461], ["H", "2i", 0.3238, 0.9164, 0.5452], ["H", "2i", 0.3444, 0.1741, 0.8055], ["H", "2i", 0.3537, 0.5699, 0.2123], ["H", "2i", 0.377, 0.3612, 0.1007], ["H", "2i", 0.3713, 0.8457, 0.8451], ["H", "2i", 0.4139, 0.1519, 0.4715], ["H", "2i", 0.4551, 0.4166, 0.3086], ["H", "2i", 0.4842, 0.2303, 0.5492], ["H", "2i", 0.4956, 0.7178, 0.2373]], "relaxed_in": "r²SCAN+rVV10", "starting_structure": "a measured one from the Crystallography Open Database"}, "ground_state": {"method": "r²SCAN+rVV10", "program": "dft", "energy_above_hull_meV_per_atom": 167}, "notes_on_the_results": {"notes": ["By their coarse meshes of k-points, the list's energies can be several meV off.", "The lowest orders that were compared lie within 1 meV per magnetic atom of each other, so in this method the crystal would order only below about 10 K, if at all, unless other pairs of spins couple more strongly.", "Its volume ends 7% smaller than in the measured structure from which it began. The calculation leaves out thermal and zero-point expansion.", "The magnetic order is undecided, since the lowest states are too close to rank with confidence. One of them has a net moment of 1.0 μB per formula unit, and the values are for another. Spins are opposed in all of the Cu–Cu pairs at 4.48 Å and in all at 5.43 Å. The spins form alternating (010) layers, 3.7 to 4.3 Å apart.", "This is the lowest state found from 17 collinear starts. The list's distances and energies, per Cu, are from rougher runs with fewer k-points, on the structure relaxed from parallel spins. With the full k-points, and relaxed only where that promised a gain, this state lies 0.1 meV per Cu below parallel spins. Relaxing this order promised next to no gain, so its structure is the one to which the parallel start relaxed. The gap depends on the order: in r²SCAN+rVV10 and on the same k-points, another state, with a net moment of 1.0 μB per formula unit, has a gap that is 0.08 eV narrower. The list leaves out further states, from −0.1 up."]}}